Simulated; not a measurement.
{"formula": "Sr2Bi2O2S3", "space_group": "C2/m", "property": "point defect", "of": {"defect": "N on O's site"}, "method": {"name": "HSE06 supercell at one k-point, with the atoms held where r²SCAN left them after a search in PBEsol, and corrected for its size", "program": "VASP 6.6.1, with our DFT code for the band gap and the permittivities, and pydefect 0.10.1 for the correction", "known_error": "Only two deep acceptors' levels were checked, which were 0.06 and 0.13 eV deeper than measured; it binds localised holes less deeply than our study in r²SCAN, by up to 2 eV in the widest gaps."}, "notes": ["Charges from +3 to −1 were calculated, in a supercell of 54 atoms whose images lie 10.0 Å apart. There, at one mean-value k-point, away from Γ, VASP relaxed 18 defect structures with PBEsol, and then, with r²SCAN, the best at each charge that the defect held. A relaxation stops, often at its first step in the second functional, once it is predicted to gain under 4 meV more in the first or 8 meV in the second, and that gain is counted. One that runs out of steps may have up to 50 meV left. The size correction (after Kumagai and Oba) uses a static permittivity of 12 to 109 by axis.", "Only the nearest neighbours are listed, so longer bonds may be left out.", "The remaining notes are on the crystal's structure and ground state.", "Without spin–orbit coupling, the gap in r²SCAN of a compound of Pb, Bi or Po can be far wider than the real one, as it is in PbTe and Bi₂Te₃.", "With spin–orbit coupling a gap in r²SCAN is usually too narrow, so it needn't be nearer the real one than the gap without."], "caution": "Some of these results are doubtful; see the notes after them.", "values": {"host_band_gap_eV": 2.08, "stable_charges": [3, 0, -1], "transition_levels": [{"charges": "+3/0", "above_valence_band_eV": 0.42, "below_conduction_band_eV": 1.66}, {"charges": "0/-1", "above_valence_band_eV": 0.47, "below_conduction_band_eV": 1.61}]}, "structure": {"cell": {"a": 13.143, "b": 3.981, "c": 9.514, "beta": 124.19}, "sites": [["Sr", "4i", 0.0981, 0, 0.3913], ["Bi", "4i", 0.3079, 0, 0.8642], ["O", "4i", 0.313, 0, 0.6509], ["S", "2a", 0, 0, 0], ["S", "4i", 0.3705, 0, 0.2865]], "relaxed_in": "r²SCAN", "starting_structure": "a calculated one, made by putting other elements into a structure from the Materials Project or the Crystallography Open Database and relaxing it with the learned potential PET-OMat"}, "ground_state": {"method": "r²SCAN", "program": "our DFT code", "energy_above_hull_meV_per_atom": 0, "magnetic_order": "none"}, "notes_on_the_results": {"notes": ["VASP then ran HSE06 on six of the defect's structures and on the perfect cell, with the atoms held. Those are the states that were stable in r²SCAN or might become so, and the hybrid hasn't tested any other charge. The valence-band top is the perfect cell's highest level, moved by r²SCAN's step from its k-point to the true top, and the gap of 2.1 eV is HSE06's by our DFT code. These values leave out spin–orbit coupling, which narrows the ground state's gap by 0.47 eV.", "As the Fermi level rises through the gap, the defect's charge goes from +3 to 0, then −1. (+3/0) lies 0.42 eV above the valence-band top and 1.66 eV below the conduction-band bottom. It takes more than one electron at once (negative U), and there the charge +2 lies 0.16 eV higher and +1 lies 0.41 eV higher. (0/−1) lies 0.47 eV above the valence-band top and 1.61 eV below the conduction-band bottom.", "Counting from the valence-band top, the study from r²SCAN's energies, in the same gap, has (+3/0) at 0.21 eV; (0/−1) at 0.56 eV. That study's energy at a charge of 0 isn't plain r²SCAN's, whose self-interaction tends to spread a carrier. The trapped hole's energy is taken from its orbital, as calculated in the same structure without that carrier.", "At a charge of −1, it has 1 Bi at 2.01 Å and 3 Sr at 2.44 to 2.48 Å, where O had 1 Bi at 2.07 Å and 3 Sr at 2.45 to 2.50 Å. At a charge of 0, with one unpaired electron and 77% of the atoms' spin on one N, it has 1 Bi at 2.11 Å and 3 Sr at 2.51 to 2.56 Å, where O had 1 Bi at 2.07 Å and 3 Sr at 2.45 to 2.50 Å. At a charge of +3, it has 1 Bi at 2.01 Å and 3 Sr at 2.47 to 2.52 Å, where O had 1 Bi at 2.07 Å and 3 Sr at 2.45 to 2.50 Å, and 4 S atoms have moved 0.7 to 0.8 Å off their sites, and two S have formed a bond of 2.14 Å.", "At a charge of +2, HSE06 leaves a force of 0.8 eV/Å, net of any in the perfect cell, on an atom of a localised state that misses being stable by 0.16 eV, so that state might gain up to some tenths of an eV by relaxing. With self-interaction taken out, the study in r²SCAN traps a hole 0.56 eV from the valence-band top, at a charge of 0. Methods can differ by half an eV or more on such a carrier, even on one structure."]}, "run_times": {"this_property": ["Our DFT code, r²SCAN single point (9 atoms, 48 k-points): 7 s on 4 vCPUs (AMD EPYC).", "Our DFT code, HSE06 single point with band energies (9 atoms, 54 k-points, bands at 4 k-points): 1.7 min on 16 vCPUs (Intel Xeon).", "Our DFT code, r²SCAN single point with band energies (9 atoms, 108 k-points, bands at 4 k-points): 9 s on 4 vCPUs (Intel Xeon 6975P-C).", "Our DFT code, r²SCAN DFPT Γ-point phonons, permittivity and Born charges with their ground state (9 atoms, 81 k-points, further k-points of its own for the field's response): 54 s on 16 vCPUs (AMD EPYC).", "Our DFT code, r²SCAN DFPT Γ-point phonons with their ground state (9 atoms, 300 k-points): 41 s on 16 vCPUs (AMD EPYC).", "pydefect, finite-size charge corrections, 28 runs: 1 to 3 s each on 4 vCPUs, summing to 56 s.", "Its runs, timed or not, include those on the perfect crystal, and the semilocal search for the defect's structures."]}}